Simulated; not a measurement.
{"formula": "Pu2H2IBr3", "space_group": "P3m1", "property": "magnetic ground state among collinear orders", "method": {"name": "r²SCAN+rVV10", "program": "dft", "known_error": "On compounds of Ce, Yb and the actinides in our tests, it told rightly whether a magnet has a net moment or is an antiferromagnet in 29 of 41, and gave moments to 30 of 43 that have no magnetic order."}, "notes": ["The moments are spins alone, and a site's is that within a sphere whose radius is about 0.4 of its atom's shortest bond.", "A label such as Pu1 counts that element's sites, in the structure's order.", "A partly filled 5f shell has several states in r²SCAN, and a calculation can end in one that is up to 0.1 eV per atom above the lowest, with another gap and another ranking of the magnetic orders.", "The moments on plutonium are the spins alone, without the orbital moment, which opposes the spin and is usually as large or larger. The real moments on plutonium, and their order, may be quite different, or they may vanish. With five 5f electrons plutonium's real moment is about 1 μB at most, and with six it is zero, so a larger spin here doesn't mean a larger real moment.", "r²SCAN puts the filled 5f levels of plutonium too high and the empty ones too low, so the real gap may be much wider than r²SCAN's, as it was by 1.5 to 2 eV in our tests of three dioxides. Spin–orbit coupling, which is left out, splits the 5f bands of plutonium, and may change the band gap markedly.", "The nearest spins form triangles, whose three spins can't all be opposed. So a non-collinear order, which this search leaves out, may be lower."], "caution": "Some of these results are doubtful; see the notes after them.", "structure": {"cell": {"a": 3.972, "c": 14.331}, "sites": [["Pu", "1a", 0, 0, 0], ["Pu", "1a", 0, 0, 0.4835], ["H", "1b", "1/3", "2/3", 0.485], ["H", "1c", "2/3", "1/3", 0.9971], ["I", "1b", "1/3", "2/3", 0.8472], ["Br", "1b", "1/3", "2/3", 0.1337], ["Br", "1c", "2/3", "1/3", 0.3493], ["Br", "1c", "2/3", "1/3", 0.618]], "relaxed_in": "r²SCAN+rVV10", "starting_structure": "a calculated one from the Open Quantum Materials Database"}, "values": {"magnetic_order": "antiferromagnetic", "kind_of_order_is_decided_in_this_method": false, "net_moment_μB_per_formula_unit": 0.0, "site_moments_μB": {"Pu1": [4.35, -4.35], "Pu2": [4.33, -4.33]}, "list_of_orders_from_another_structure_or_filling": [{"order": "the ground state's order (spins opposed in 2/3 of the Pu1–Pu1 pairs at 3.97 Å, 2/3 of the Pu2–Pu2 pairs at 3.97 Å, all of the Pu1–Pu2 pairs at 6.95 Å and all at 7.42 Å)", "energy_meV_per_magnetic_atom": -195}, {"order": "spins opposed in 2/3 of the Pu1–Pu1 pairs at 3.97 Å, 2/3 of the Pu2–Pu2 pairs at 3.97 Å, all of the Pu1–Pu2 pairs at 6.95 Å and none at 7.42 Å", "energy_meV_per_magnetic_atom": -195}, {"order": "spins opposed in 2/3 of the Pu1–Pu1 pairs at 3.97 Å, none of the Pu2–Pu2 pairs at 3.97 Å, half of the Pu1–Pu2 pairs at 6.95 Å and half at 7.42 Å", "energy_meV_per_magnetic_atom": -192}, {"order": "parallel spins", "energy_meV_per_magnetic_atom": 0}]}, "ground_state": {"method": "r²SCAN+rVV10", "program": "dft", "energy_above_hull_meV_per_atom": 3}, "notes_on_the_results": {"notes": ["By their coarse meshes of k-points, the list's energies can be several meV off.", "The runs in the list of orders had another structure, spin state or filling of the orbitals than the ground state, so their energies don't measure the coupling of its spins.", "The magnetic order is undecided, since the lowest states are too close to rank with confidence. One of them has a net moment of 5.0 μB per formula unit, and the values are for another. Spins are opposed in 2/3 of the Pu1–Pu1 pairs at 3.97 Å and in 2/3 of the Pu2–Pu2 pairs at 3.97 Å. The spins form alternating (012) layers, 3.1 Å apart.", "This is the lowest state found from 11 collinear starts. The list's distances and energies, per Pu, are from rougher runs with fewer k-points, on the structure to which parallel spins first relaxed. With the full k-points, this state lies 5.8 meV per Pu below parallel spins. The gap depends on the order: in r²SCAN+rVV10 and on the same k-points, another state, with a net moment of 5.0 μB per formula unit, has a gap that is 0.18 eV narrower. The list leaves out further states, from −190 up. In the list, the state at 0 is a metal.", "Parallel spins gain 59 meV per Pu by a distortion that changes the crystal's symmetry, to which an opposed order led, and the comparison allows for that. Much of that gain may come from another filling of the f orbitals, and not from the atoms' moves.", "In its magnetic order, a distortion shifts atoms by up to 0.02 Å, which is averaged out in the structure that is given. Before that averaging, Pu2 has 3 H (1 at 2.27 and 2 at 2.30 Å).", "The list's differences are far larger than the final runs', so its states probably have other fillings of the orbitals, and those differences aren't couplings of the spins.", "Its bands and formation energy have no values with spin–orbit coupling, since the further runs for that didn't find the crystal's gap again, even without the coupling.", "The sizes of their spin moments in μB with the coupling, and in brackets without it, are: Pu 4.16 (4.34)."]}}